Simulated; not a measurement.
{"formula": "CrN", "space_group": "F-43m", "property": "band gap", "method": {"name": "HSE06, without phonons or spin–orbit coupling", "program": "dft", "known_error": "In our tests HSE06 left no gap in two magnets that are measured to have one of about 1 eV or more."}, "notes": ["The calculation keeps the crystal's symmetry, so it could miss a gap that needs orbitals or charges to order, or atoms to pair.", "The remaining notes are on the crystal's structure and ground state.", "r²SCAN can give a metal moments that are too large, or that the real one lacks, and can choose the wrong order."], "values": {"band_gap_eV": 0.0}, "structure": {"cell": {"a": 4.39}, "sites": [["Cr", "4a", 0, 0, 0], ["N", "4c", 0.25, 0.25, 0.25]], "relaxed_in": "r²SCAN", "starting_structure": "a calculated one from the Alexandria database"}, "ground_state": {"method": "r²SCAN", "program": "dft", "energy_above_hull_meV_per_atom": 194, "band_gap_eV": 0.0, "magnetic_order": "ferromagnetic"}, "notes_on_the_results": {"notes": ["Neither spin has a gap at the Fermi level in HSE06.", "The remaining notes are on the crystal's structure and ground state.", "The crystal lies 194 meV per atom above another structure of this formula, a measured one (COD 9016422) in space group Fm-3m."]}, "run_times": {"this_property": ["HSE06 single point with band energies (2 atoms, 9×9×9 k-mesh, bands at 6 k-points, spin-polarised): 42 s on 16 vCPUs (AMD EPYC).", "PBEsol+U single point (2 atoms, 5×5×5 k-mesh, spin-polarised): 1 s on 4 vCPUs (AMD EPYC).", "PBEsol+U search for the lowest filling of the orbitals (2 atoms, 5×5×5 k-mesh, spin-polarised, light settings): 4 s on 4 vCPUs (AMD EPYC).", "PBEsol+U single point, 3 runs (2 atoms, 5×5×5 k-mesh, spin-polarised): 4 to 5 s each on 4 vCPUs (AMD EPYC), summing to 14 s.", "HSE06 single point (2 atoms, 9×9×9 k-mesh, spin-polarised): 17 s on 16 vCPUs (AMD EPYC).", "Together these used 17 vCPU-minutes."]}}